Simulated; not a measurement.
{"formula": "Ir4Zn2GaGe", "space_group": "P4/mmm", "property": "Mössbauer parameters", "of": {"nucleus": "193Ir"}, "method": {"name": "r²SCAN", "program": "dft", "known_error": "These runs use's own PAW data, which differ from the ground state's."}, "notes": ["Spin–orbit coupling is left out, which can move the gradients at and beside Ir. In our tests it moved some heavy elements' by next to nothing, and Bi's in Bi₂Se₃ by over half."], "structure": {"cell": {"a": 4.256, "c": 6.027}, "sites": [["Ir", "4i", 0, 0.5, 0.2471], ["Zn", "1a", 0, 0, 0], ["Zn", "1d", 0.5, 0.5, 0.5], ["Ga", "1b", 0, 0, 0.5], ["Ge", "1c", 0.5, 0.5, 0]], "relaxed_in": "r²SCAN", "starting_structure": "a calculated one from the Open Quantum Materials Database"}, "values": {"sites": {"Ir": {"isomer_shift_mm_per_s": -1.31, "quadrupole_splitting_mm_per_s": -0.45, "Vzz_1e21_V_per_m2": -2.63, "asymmetry": 0.79, "Vzz_axis": "at right angles to c"}}}, "ground_state": {"method": "r²SCAN", "program": "dft", "energy_above_hull_meV_per_atom": 19, "magnetic_order": "none"}, "notes_on_the_results": {"notes": ["The parameters are for atoms at rest. Velocities are for the γ ray of 73 keV. The splitting has the sign of eQVzz, for the ground level's tabulated quadrupole moment Q of +751 mb (Stone, IAEA, INDC(NDS)-0833, 2021).", "At Ir, a coarser mesh of k-points changes the quadrupole splitting by 0.03 mm/s.", "By Löwdin's projections in the DFT code, Ir's d orbitals hold 8.29 electrons, and dxy + dx²−y² − (dxz + dyz)/2 − dz² is −0.03, with z along the axis of Vzz. These counts move charge from anions to cations, so they compare only between sites with like neighbours, and to about 0.03 electron. A positive imbalance makes Vzz more positive, but uneven p orbitals, which aren't counted, often outweigh it.", "The isomer shift is against Ir metal, from the density at the nucleus by a straight line that is fitted to the measured shifts of 7 sites. So few sites make the known error itself unsure, and five of them are complex ions, which we calculated in salts of our own choice."]}, "run_times": {"this_property": ["r²SCAN single point with electric field gradients (8 atoms, 3,528 k-points): 1.7 min on 4 vCPUs (Intel Xeon).", "r²SCAN single point with electric field gradients on a coarser k-mesh as a check (8 atoms, 1,694 k-points): 24 s on 4 vCPUs (Intel Xeon).", "r²SCAN single point (8 atoms, 768 k-points): 22 s on 4 vCPUs (AMD EPYC).", "Together these used 9.9 vCPU-minutes."]}}